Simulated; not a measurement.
{"formula": "Tl3Sc(BO3)2", "space_group": "P-3m1", "property": "band gap", "method": {"name": "HSE06, without phonons or spin–orbit coupling, but for the values that name the coupling", "program": "dft", "known_error": "In our tests on 56 compounds of Tl, Pb or Bi, HSE06 without spin–orbit coupling missed the measured gap by 0.5 eV on average, and was usually too wide."}, "notes": ["HSE06's band edges were sought on its k-mesh, at points where the ground state's bands lie at or near their edges, and where its own levels pointed to a narrower gap. So a place that symmetry doesn't fix is usually taken from those bands, and is only rough.", "The change that spin–orbit coupling makes to the gap is from HSE06 made self-consistent with it.", "In our tests on 16 gaps under 4 eV, HSE06 with the coupling was 0.2 eV narrower than measured on average, and it can be 1 eV narrower in an ionic crystal.", "Coordinates of k are in the reciprocal axes of the conventional cell."], "structure": {"cell": {"a": 5.307, "c": 7.316}, "sites": [["Tl", "1a", 0, 0, 0], ["Tl", "2d", "1/3", "2/3", 0.2143], ["Sc", "1b", 0, 0, 0.5], ["B", "2d", "1/3", "2/3", 0.6693], ["O", "6i", 0.1835, 0.8165, 0.6717]], "relaxed_in": "r²SCAN", "starting_structure": "a calculated one from the Alexandria database"}, "values": {"band_gap_eV": 3.36, "gap_type": "indirect", "valence_top_at": "L", "conduction_bottom_at": "near k = (0.24, 0.24, 0.5)", "least_direct_gap_eV": 3.45, "least_direct_gap_at": "near k = (0.25, 0.25, 0.5)", "band_gap_with_spin_orbit_eV": 3.18, "least_direct_gap_with_spin_orbit_eV": 3.29}, "ground_state": {"method": "r²SCAN", "program": "dft", "energy_above_hull_meV_per_atom": 17, "band_gap_eV": 2.54, "band_gap_with_spin_orbit_eV": 2.38, "magnetic_order": "none"}, "run_times": {"this_property": ["HSE06 single point with band energies, 2 runs (12 atoms): 15 s (36 k-points, bands at 4 k-points) and 23 s (72 k-points, bands at 5 k-points) on 16 vCPUs (Intel Xeon).", "HSE06+SOC single point with band energies (12 atoms, 36 k-points, bands at 4 k-points): 2.3 min on 16 vCPUs (Intel Xeon).", "Together these used 47 vCPU-minutes."]}}